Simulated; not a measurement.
{"material": "amorphous Si₆₀H₁₉N₁₁C₁₀ at 2.290 g/cm³", "nominal_atomic_percent": {"C": 10.0, "H": 19.0, "N": 11.0, "Si": 60.0}, "how_its_cells_were_made": "Learned potentials (NEPs) cooled 6 melts of about 113 atoms (starting temperature 3300 to 3600 K) at 7.2 to 7.9 K/ps, at the stated density. Of several coolings of each, the amorphous one of lowest energy was annealed by the learned potential PET-MAD. The amorphous ones were 6 from NEP89. VASP, in r²SCAN+rVV10 without spin, then relaxed each glass's atoms at 0 K. Springs hindered gas molecules from forming while it was hot. The density is an input. So fast a quench leaves far more dangling bonds than a real film has, and the composition may really crystallise or unmix.", "caution": "Some of these results are doubtful; see the notes after them.", "cell": "Number 1 of 6. One cell's values scatter about the glass's.", "atoms_in_the_cell": {"C": 12, "H": 22, "N": 12, "Si": 69}, "structure": {"method": "A learned potential's quench, last relaxed in r²SCAN+rVV10 by our DFT code.", "cubic_cell_side_angstrom": 11.811, "positions_angstrom": {"C": [[9.7, 1.03, 10.75], [0.45, 5.42, 0.03], [1.04, 5.85, 10.55], [9.59, 4.6, 1.36], [2.34, 6.06, 10.38], [2.97, 6.36, 9.08], [2.31, 3.13, 11.28], [10.2, 4.14, 10.23], [0.68, 4.0, 2.5], [0.65, 8.75, 1.18], [0.1, 8.77, 11.6], [5.13, 7.59, 11.19]], "H": [[2.67, 9.07, 10.98], [5.65, 7.74, 0.32], [0.7, 6.12, 0.83], [2.24, 6.82, 8.4], [7.43, 6.48, 1.41], [8.78, 3.91, 1.07], [4.7, 6.59, 11.22], [2.96, 3.93, 10.93], [0.98, 5.0, 2.81], [7.86, 9.14, 2.96], [4.33, 8.33, 11.11], [5.0, 6.35, 2.26], [6.49, 9.22, 1.13], [0.22, 7.92, 1.77], [1.36, 11.04, 11.02], [0.4, 5.94, 9.67], [7.97, 11.03, 1.07], [2.84, 5.51, 1.71], [2.99, 5.96, 11.24], [1.13, 3.29, 3.2], [3.25, 7.53, 1.21], [3.78, 7.08, 9.19]], "N": [[9.77, 9.17, 4.77], [10.13, 10.03, 2.1], [0.56, 9.59, 3.9], [11.45, 6.97, 4.76], [10.17, 0.25, 0.15], [9.55, 7.16, 2.85], [0.57, 11.79, 1.93], [9.02, 9.46, 11.24], [9.62, 6.79, 11.71], [10.08, 4.46, 4.16], [10.51, 1.93, 2.76], [11.61, 2.45, 0.4]], "Si": [[7.18, 1.81, 1.56], [9.03, 10.09, 8.14], [0.49, 0.52, 5.8], [9.97, 6.22, 4.3], [5.15, 3.26, 8.71], [1.9, 3.36, 7.66], [8.96, 6.28, 8.02], [0.05, 10.14, 2.3], [8.91, 6.34, 1.46], [5.47, 7.87, 7.58], [10.41, 1.33, 4.41], [0.1, 4.43, 6.85], [9.89, 0.43, 8.85], [10.29, 8.25, 10.99], [5.23, 8.59, 4.12], [2.54, 1.71, 6.1], [3.81, 5.65, 2.84], [6.87, 8.39, 5.79], [6.6, 4.83, 5.46], [7.82, 1.58, 11.06], [1.74, 9.9, 8.27], [3.9, 10.23, 5.13], [6.52, 1.01, 6.11], [4.65, 6.03, 6.3], [6.4, 7.66, 9.83], [6.85, 3.11, 7.08], [6.38, 11.61, 10.19], [3.73, 10.63, 1.3], [9.11, 2.59, 7.52], [6.81, 3.05, 3.87], [6.49, 3.56, 10.62], [4.08, 9.8, 7.44], [5.7, 11.5, 7.91], [4.62, 3.52, 3.09], [10.32, 8.15, 8.6], [5.77, 9.9, 2.23], [7.71, 9.63, 10.06], [0.9, 6.38, 5.84], [6.75, 0.04, 3.0], [0.98, 3.73, 0.67], [5.29, 2.96, 0.89], [10.62, 3.73, 2.65], [0.44, 8.3, 7.19], [2.28, 0.54, 2.05], [8.6, 9.98, 5.8], [3.34, 1.79, 0.26], [1.34, 9.59, 10.55], [4.95, 0.42, 4.48], [10.43, 5.22, 11.63], [10.35, 3.36, 5.53], [2.5, 8.73, 1.61], [11.4, 8.72, 5.06], [7.61, 5.66, 9.88], [9.29, 8.88, 3.13], [10.91, 2.51, 10.62], [8.2, 6.46, 5.82], [2.48, 0.37, 9.42], [3.06, 6.87, 4.72], [0.3, 0.03, 8.01], [11.15, 1.12, 1.34], [8.3, 0.23, 4.79], [3.62, 4.89, 8.04], [4.02, 1.28, 7.93], [10.21, 4.42, 8.47], [3.23, 1.83, 3.86], [1.34, 2.39, 9.76], [2.28, 9.06, 3.95], [4.16, 11.64, 11.03], [9.32, 10.63, 0.66]]}}, "density": {"method": "It's an input.", "g_per_cm3": 2.29}, "pressure": {"method": "The static pressure at that density, in r²SCAN+rVV10 by our DFT code.", "known_error": "It was within 1.5 GPa of VASP's in 19 films. It depends on the quench, and isn't a prediction of a deposited film's stress.", "gpa": 0.0}, "thermal_conductivity": {"method": "Calculated by the harmonic theory of Allen and Feldman, in r²SCAN+rVV10 without spin, by our plane-wave PAW DFT code. That relaxed the cell's atoms again at its volume, to 0.003 eV/Å, and found its force constants by perturbation theory, at 500 eV and the k-point (¼, ¼, ¼). They were interpolated to 4×4×4 wavevectors. The long-ranged forces of the Born charges are left out in this cell, where the filled and empty levels at that k-point, which may be a defect's, lie within 0.5 eV, and the levels there are smeared by 0.05 eV. A mode's diffusivity sums its couplings to the others by the heat flux, and we gave that sum's delta function a Gaussian's standard deviation of 1.2 meV, which is four spacings of the lower half of the modes. The modes have Bose–Einstein statistics, and the structure is frozen at every temperature. Anharmonicity, the long free paths of sound waves, any electrons' heat and a film's interfaces are left out.", "known_error": "It failed its check, and can read far too low. For 17 films of silicon nitride, silicon and carbon at room temperature, it gave a median 0.7 of the measured value, and 0.4 to 1.0 for eight in ten. It told them apart no better than one constant does. Hydrogenated silicon came out at a third of the measured value, and a bulk diamond-like carbon at under a tenth. Three carbon films read 0.8 to 1.5 at room temperature, and 0.4 to 0.9 at 100 K.", "at_300_k_w_per_m_k": 0.671, "along_x_y_and_z_at_300_k_w_per_m_k": [0.601, 0.684, 0.727], "by_temperature_w_per_m_k": {"100 K": 0.374, "150 K": 0.507, "200 K": 0.588, "250 K": 0.638, "300 K": 0.671, "400 K": 0.709, "500 K": 0.728, "600 K": 0.74}}, "notes_on_the_results": {"caution": ["Some or all of this glass's cells have partly unmixed, into domains about as wide as a cell. So the values can depend on the cell's size, and needn't be a uniform glass's."]}, "run_times": ["r²SCAN+rVV10 relaxation, perturbation theory and Allen–Feldman sums in our DFT code (115 atoms): 900 s on 16 vCPUs (AMD EPYC)."]}